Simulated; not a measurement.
{"formula": "Ba6SbB3S12", "space_group": "P2_1/c", "property": "the band gap in the modified Becke–Johnson potential, a semilocal stand-in for a hybrid", "method": {"name": "the mBJ potential, starting from the crystal as relaxed in r²SCAN+rVV10", "program": "VASP 6.6.1", "run_in": "mBJ", "in_general": "Tran and Blaha's potential (2009) is made for gaps. It is self-consistent on the ground state's structure and magnetic order, without spin–orbit coupling. In our tests against measured gaps, it erred by 0.2 eV without bias for 29 common s–p semiconductors, where r²SCAN was 0.55 too low. mBJ averaged 0.7 too low for wide-gap insulators, 0.4 for empty d shells and 1.3 for copper(I). Open d shells can be far off. VASP gives the potential and its levels, and our own scripts find the band edges.", "caveats": ["The authors of mBJ fitted its two parameters to the measured band gaps of 23 solids, and this crystal may have been among them."]}, "structure": {"cell": {"a": 12.895, "b": 21.103, "c": 8.396, "beta": 101.65}, "sites": [["Ba", "4e", 0.0121, 0.1588, 0.3728], ["Ba", "4e", 0.1091, 0.6316, 0.658], ["Ba", "4e", 0.2642, 0.0825, 0.0585], ["Ba", "4e", 0.2694, 0.0129, 0.5495], ["Ba", "4e", 0.3678, 0.6376, 0.4047], ["Ba", "4e", 0.485, 0.6669, 0.9702], ["Sb", "4e", 0.2607, 0.248, 0.2368], ["B", "4e", 0.0568, 0.0056, 0.7688], ["B", "4e", 0.2357, 0.7201, 0.0274], ["B", "4e", 0.471, 0.5315, 0.7335], ["S", "4e", 0.0784, 0.0194, 0.2382], ["S", "4e", 0.0922, 0.0849, 0.71], ["S", "4e", 0.1119, 0.2046, 0.0369], ["S", "4e", 0.1317, 0.7384, 0.3929], ["S", "4e", 0.1654, 0.5483, 0.3458], ["S", "4e", 0.2301, 0.6343, 0.0315], ["S", "4e", 0.2636, 0.1536, 0.4172], ["S", "4e", 0.3359, 0.5566, 0.7295], ["S", "4e", 0.3447, 0.7397, 0.6598], ["S", "4e", 0.4096, 0.2062, 0.1272], ["S", "4e", 0.4344, 0.4113, 0.315], ["S", "4e", 0.4939, 0.5493, 0.2042]], "relaxed_in": "r²SCAN+rVV10", "starting_structure": "a measured one from the Crystallography Open Database"}, "values": {"band_gap_in_mBJ_in_eV": 3.17, "excess_of_the_least_direct_gap_over_the_band_gap_in_mBJ_in_eV": 0.03}, "notes_on_the_results": {"notes": ["Band gap in mBJ, by VASP, on the structure that r²SCAN+rVV10 gave: 3.17 eV, indirect, from a point near k = (0.26, 0, −0.41) to the zone-boundary point k = (0.5, 0, 0). The least direct gap is 3.20 eV, at a point near k = (0.13, 0, −0.11). Here k is in the reciprocal axes of the conventional cell.", "The potential's strength c, which follows from the cell's mean of |∇ρ|/ρ, is 1.25. Becke and Johnson's own potential has c = 1.", "Band gap in r²SCAN+rVV10 itself, by our DFT code in the ground state: 2.81 eV, direct, at a point near k = (0.15, 0, −0.16)."]}, "run_times": {"this_calculation": ["VASP, mBJ ground state and band-edge search (88 atoms, 6 k-points): 4.8 h on 60 vCPUs (AMD EPYC)."]}}